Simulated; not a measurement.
{"formula": "CdAlAsSe", "space_group": "R3m", "property": "band gap", "method": {"name": "HSE06, without phonons or spin–orbit coupling, but for the values that name the coupling", "program": "dft", "known_error": "In our tests on 150 semiconductors to which it gave 1 to 4 eV, HSE06 missed the measured gap by 0.3 eV on average, and was up to about 1 eV too narrow in ionic ones."}, "notes": ["The change that spin–orbit coupling makes to the gap is from HSE06 made self-consistent with it.", "In our tests on 16 gaps under 4 eV, HSE06 with the coupling was 0.2 eV narrower than measured on average, and it can be 1 eV narrower in an ionic crystal."], "values": {"band_gap_eV": 2.01, "gap_type": "direct", "valence_top_at": "Γ", "conduction_bottom_at": "Γ", "least_direct_gap_eV": 2.01, "band_gap_with_spin_orbit_eV": 1.89, "least_direct_gap_with_spin_orbit_eV": 1.89}, "structure": {"cell": {"a": 4.104, "c": 20.662}, "sites": [["Cd", "3a", 0, 0, 0], ["Al", "3a", 0, 0, 0.4935], ["As", "3a", 0, 0, 0.1254], ["Se", "3a", 0, 0, 0.6106]], "relaxed_in": "r²SCAN+rVV10", "starting_structure": "a calculated one, made by putting other elements into a structure from the Materials Project or the Crystallography Open Database and relaxing it with the learned potential PET-OMat"}, "ground_state": {"method": "r²SCAN+rVV10", "program": "dft", "energy_above_hull_meV_per_atom": 11, "band_gap_eV": 1.63, "magnetic_order": "none"}, "run_times": {"this_property": ["HSE06 single point (4 atoms, 108 k-points): 7 s on 16 vCPUs (AMD EPYC).", "r²SCAN+SOC single point with band energies (4 atoms, 64 k-points, with a search for the band edges): 21 s on 16 vCPUs (AMD EPYC).", "HSE06+SOC single point (4 atoms, 108 k-points): 58 s on 16 vCPUs (AMD EPYC).", "r²SCAN single point, 2 runs (4 atoms): 2 s (108 k-points) and 4 s (400 k-points) on 4 vCPUs (AMD EPYC).", "r²SCAN single point with band energies, 2 runs (4 atoms, 108 k-points): 2 s (bands at 3 k-points) and 14 s (bands at 68 k-points) on 4 vCPUs.", "Together these used 24 vCPU-minutes."]}}